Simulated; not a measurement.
{"formula": "Ba5RhAg", "space_group": "P2_1/m", "property": "electric field gradients and quadrupole couplings", "method": {"name": "r²SCAN", "program": "dft", "known_error": "In our tests on 74 crystals, 83 quadrupole couplings of various elements lay typically 10% from the measured ones, and within 25% four times in five, though small ones can be far off."}, "notes": ["The gradients are for atoms at rest. Vzz is the tensor's principal value of largest size. A coupling is the size of eQVzz/h, for the isotope's tabulated quadrupole moment Q (Stone, IAEA, INDC(NDS)-0833, 2021). A site's number counts its element's sites in the structure's order."], "caution": "Some of these results are doubtful; see the notes after them.", "structure": {"cell": {"a": 10.316, "b": 4.718, "c": 13.504, "beta": 92.05}, "sites": [["Ba", "2e", 0.0266, 0.25, 0.3552], ["Ba", "2e", 0.3235, 0.25, 0.7102], ["Ba", "2e", 0.3597, 0.25, 0.1615], ["Ba", "2e", 0.6464, 0.25, 0.5616], ["Ba", "2e", 0.8607, 0.25, 0.0653], ["Rh", "2e", 0.5044, 0.25, 0.3393], ["Ag", "2e", 0.9345, 0.25, 0.8208]], "relaxed_in": "r²SCAN", "starting_structure": "a calculated one from the Alexandria database"}, "values": {"sites": {"Ba1": {"Vzz_1e21_V_per_m2": 7.13, "asymmetry": 0.12, "Vzz_axis": "at 85° to its shortest bond (to Ag)", "isotope": "137Ba", "quadrupole_coupling_size_MHz": 40.7, "highest_NQR_line_MHz": 20.4}, "Ba2": {"Vzz_1e21_V_per_m2": 3.3, "asymmetry": 0.82, "Vzz_axis": "at 84° to its shortest bond (to Rh)", "isotope": "137Ba", "quadrupole_coupling_size_MHz": 18.8, "highest_NQR_line_MHz": 10.4}, "Ba3": {"Vzz_1e21_V_per_m2": -7.05, "asymmetry": 0.56, "Vzz_axis": "at 82° to its shortest bond (to Rh)", "isotope": "137Ba", "quadrupole_coupling_size_MHz": 40.2, "highest_NQR_line_MHz": 21.2}, "Ba4": {"Vzz_1e21_V_per_m2": 5.42, "asymmetry": 0.26, "Vzz_axis": "along a", "isotope": "137Ba", "quadrupole_coupling_size_MHz": 30.9, "highest_NQR_line_MHz": 15.6}, "Ba5": {"Vzz_1e21_V_per_m2": 4.05, "asymmetry": 0.73, "Vzz_axis": "at 44° to its shortest bond (to Ag)", "isotope": "137Ba", "quadrupole_coupling_size_MHz": 23.1, "highest_NQR_line_MHz": 12.5}, "Rh": {"Vzz_1e21_V_per_m2": -4.81, "asymmetry": 0.31}, "Ag": {"Vzz_1e21_V_per_m2": -8.02, "asymmetry": 0.1}}}, "ground_state": {"method": "r²SCAN", "program": "dft", "energy_above_hull_meV_per_atom": 59, "magnetic_order": "none"}, "notes_on_the_results": {"notes": ["At Rh and Ag, a coarser mesh of k-points may change the gradient by up to a quarter, or by 0.04 × 10²¹ V/m² where it is small.", "Where the asymmetry is near 1, Vzz's sign and axis say little."]}, "run_times": {"this_property": ["r²SCAN single point with electric field gradients, 2 runs (14 atoms): 23 s (144 k-points) and 37 s (280 k-points) on 16 vCPUs (AMD EPYC)."]}}